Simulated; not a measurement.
{"formula": "Cr2AlC", "space_group": "R3m", "property": "altermagnetism and spin splitting", "method": {"name": "r²SCAN", "program": "dft", "known_error": "Its classing of a given order agreed with a second analysis for all 137 antiferromagnets in our tests, so it is as sure as the calculated order and structure."}, "notes": ["The remaining notes are on the crystal's structure and ground state.", "r²SCAN puts the magnetic metals Cr, Fe and Co too low in energy beside many of their compounds, so one that has been made can seem unstable, most of all where that element is among its competing phases.", "r²SCAN can give a metal moments that are too large, or that the real one lacks, and can choose the wrong order."], "caution": "The crystal's structure or ground state is in some doubt; see the notes after the results.", "structure": {"cell": {"a": 2.847, "c": 19.235}, "sites": [["Cr", "3a", 0, 0, 0], ["Cr", "3a", 0, 0, 0.2192], ["Al", "3a", 0, 0, 0.4424], ["C", "3a", 0, 0, 0.6099]], "relaxed_in": "r²SCAN", "starting_structure": "a calculated one from the Alexandria database"}, "values": {"is_altermagnet": false, "largest_spin_moment_within_a_sphere_μB": 1.31}, "ground_state": {"method": "r²SCAN", "program": "dft", "energy_above_hull_meV_per_atom": 18, "magnetic_order": "antiferromagnetic"}, "notes_on_the_results": {"notes": ["In the calculated order, spins are opposed in 2/3 of the Cr1–Cr2 pairs at 2.74 Å and in 2/3 of the Cr1–Cr1 pairs at 2.85 Å. An element's sites are numbered as they come in the structure. The real crystal's pattern can be another.", "It isn't an altermagnet, since a translation takes one spin's atoms to the other's, which makes the two spins' bands the same at every k-point. None of the orders that were searched is one.", "The remaining notes are on the crystal's structure and ground state.", "The crystal lies 18 meV per atom above another structure of this formula, one from the Materials Project in space group P6_3/mmc.", "In its magnetic order, a distortion strains the crystal by up to 0.8% and shifts atoms by up to 0.03 Å, which is averaged out in the structure that is given."]}}